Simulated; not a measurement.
{"formula": "LiBiCuO3", "space_group": "P-1", "property": "effective masses", "method": {"name": "r²SCAN without spin–orbit coupling or phonons, as the bare bands' conductivity masses, averaged over each edge's carriers at 300 K", "program": "The DFT code and BoltzTraP2 26.3.1"}, "notes": ["A carrier's mass is the harmonic mean over directions.", "The distance to the next band is the least at one k-point, among the states within 0.1 eV of the edge.", "Spin–orbit coupling on its heavy atoms can change the masses markedly.", "The moments are held in their order, which a real crystal may have lost at 300 K. Another order, even of nearly the same energy, can halve or double a heavy mass.", "Values are capped at 50 mₑ. A heavier mass is only rough, and the interpolation's noise can make it far too light.", "The remaining notes are on the crystal's structure and ground state.", "r²SCAN binds monovalent Cu in oxides too weakly against divalent Cu and the metal, by about 0.1 eV for each Cu atom in our test against measurement. So it makes Cu₂O unstable against CuO and Cu, though the real one is stable.", "r²SCAN can choose the wrong magnetic order, or give one to a crystal that really has none."], "caution": "Some of these results are doubtful; see the notes after them.", "structure": {"cell": {"a": 3.841, "b": 6.387, "c": 6.802, "alpha": 104.62, "beta": 90.47, "gamma": 97.6}, "sites": [["Li", "2i", 0.1907, 0.3553, 0.1217], ["Bi", "2i", 0.3753, 0.919, 0.2141], ["Cu", "2i", 0.2377, 0.4299, 0.6149], ["O", "2i", 0.2131, 0.281, 0.8282], ["O", "2i", 0.2606, 0.5604, 0.387], ["O", "2i", 0.2894, 0.8142, 0.8962]], "relaxed_in": "r²SCAN", "starting_structure": "a calculated one from the Alexandria database"}, "values": {"electron_mass_mₑ": 4.3, "electron_masses_by_direction_mₑ": {"at 2° from a": 1.7, "at 8° from [01−1]": 11, "at 7° from [011]": 42}, "electron_density_of_states_mass_mₑ": 9.4, "effective_density_of_conduction_states_at_300_K_per_cm3": 7.2e+20, "distance_to_the_next_conduction_band_of_its_spin_eV": 0.0, "hole_mass_mₑ": 1.1, "hole_masses_by_direction_mₑ": {"at 3° from a": 0.38, "at 2° from [01−1]": 8.6, "at 7° from [011]": "over 50"}, "hole_density_of_states_mass_mₑ": 5.5, "effective_density_of_valence_states_at_300_K_per_cm3": 3.2e+20, "distance_to_the_next_valence_band_of_its_spin_eV": 0.18}, "ground_state": {"method": "r²SCAN", "program": "dft", "energy_above_hull_meV_per_atom": 54, "magnetic_order": "antiferromagnetic"}, "notes_on_the_results": {"notes": ["Holes: 0.38 mₑ at 3° from a, 8.61 at 2° from [01−1] and 400 at 7° from [011], with a harmonic mean of 1.10. Their density-of-states mass, with all bands and valleys, is 5.51 mₑ. At the edge's own wavevector, the next band of its spin lies 0.30 eV lower. Among the states within 0.1 eV of the edge, that vertical distance falls to about 0.18 eV.", "HSE06 puts a band edge in another valley, so the masses may differ from these.", "The gap of these bands, 1.41 eV, is well under HSE06's, 2.88, but HSE06 can overstate the gaps of such compounds, so either may be the nearer.", "The magnetic cell is twice as large as the crystal's primitive cell. That folds the bands, so the next band can be the same one, brought from another wavevector.", "The remaining notes are on the crystal's structure and ground state.", "The crystal's relaxation began in space group P2_1/m with 12 atoms in the primitive cell, and didn't keep that symmetry.", "Without a U, the gap in r²SCAN of a compound with moments on an open d shell can be several times too narrow."], "on_the_method": {"known_error": "We have no test on magnets or on bands as narrow as its electrons', whose masses depend strongly on the functional, and whose real carriers often hop as small polarons."}}, "run_times": {"this_property": ["r²SCAN single point with band energies, 6 runs (24 atoms, 140 k-points, spin-polarised): from 38 s (bands at 82 k-points) to 95 s (bands at 320 k-points) on 16 vCPUs (Intel Xeon), summing to 6.7 min.", "BoltzTraP2, band interpolation and Boltzmann transport (24 atoms, 10 bands, 611 irreducible k-points): 8 s on 4 vCPUs (Intel Xeon).", "Together these used 1.8 vCPU-hours."]}}